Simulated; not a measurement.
{"formula": "PbZnO3", "space_group": "R3c", "property": "Pockels effect", "method": {"name": "r²SCAN perturbation theory for χ⁽²⁾, the Raman tensors, the Born charges and the vibrations at Γ, in a clamped cell at 0 K and at low optical frequency", "program": "The DFT code, with our own scripts for combining those by Veithen, Gonze and Ghosez's formula", "known_error": "The error of these figures isn't known, since our tests against measurement counted no such run."}, "notes": ["r²SCAN can make the gap of an oxide of Zn far too narrow and the electrons' response too large, as in our tests it made ZnO's d₃₃ three times what Zu et al. (arXiv:2304.14532) measured.", "Where a cation has a lone pair, as Pb, Bi and Sn can, r²SCAN can greatly overstate the polar distortion, as it did in PbTiO₃ and Sn₂P₂S₆.", "The values leave out spin–orbit coupling.", "The remaining notes are on the crystal's structure and ground state.", "The gap of an oxide of Zn, Cd, In or tetravalent Sn in r²SCAN is often half the real one."], "caution": "Some of these results are doubtful; see the notes after them.", "structure": {"cell": {"a": 5.429, "c": 14.352}, "sites": [["Pb", "6a", 0, 0, 0], ["Zn", "6a", 0, 0, 0.218], ["O", "18b", 0.042, 0.3595, 0.2749]], "relaxed_in": "r²SCAN", "starting_structure": "a calculated one from the Materials Project"}, "values": {"largest_r_pm_per_V": null, "largest_n3r_pm_per_V": null, "largest_n3r_over_the_permittivity_along_the_field_pm_per_V": null}, "ground_state": {"method": "r²SCAN", "program": "dft", "energy_above_hull_meV_per_atom": 12, "magnetic_order": "none"}, "notes_on_the_results": {"notes": ["This run failed a check, so its figures are only in these notes, as calculated, and aren't given as values. In r²SCAN the gap is only 0.22 eV, under our limit of 0.3 eV, below which a response of third order may be far off. In r²SCAN the least direct gap is only 0.22 eV, under our limit of 0.7 eV, below which a response of third order depends strongly on the gap, and may not be converged. In r²SCAN the least direct gap is only 0.22 eV, under our limit of 0.3 eV, below which the response to a field may not be converged.", "The electrons' response keeps r²SCAN's own gap, which is about 0.2 eV on its k-mesh, though a mesh can miss the band edges. The cell is clamped, as above its acoustic resonances, so the part that a piezoelectric strain adds is left out.", "r in pm/V, with its electrons' and its ions' parts in brackets, and x along a and z along c: r₁₃ = +7.06 (+2.28, +4.78), r₃₃ = +5.02 (+1.01, +4.01), r₅₁ = +3.40 (+2.42, +0.98), r₂₂ = −0.85 (+0.08, −0.93), and symmetry gives the rest.", "The largest coefficient for any polarisation of the light and direction of the field is 7.48 pm/V, for light polarised at θ = 62° from z and φ = 30° from x, and a field at θ = 28° from z and φ = 30° from x. The clamped permittivity along that field is 22.7.", "Of that coefficient, taken as positive, the electrons give +2.67 pm/V and the ions +4.81. The ions' largest part comes from the vibration at 201 cm⁻¹ (+5.98 pm/V, with its kinetic energy 87% on O).", "The electrons' refractive index n at low frequency is 2.592 for light polarised across c and 2.514 along it. A field E changes the refractive index n by −n³rE/2.", "The product n³r reaches 128 pm/V, for about the same light and field as r.", "The ratio of n³r to the clamped permittivity along the field reaches 5.99 pm/V, for light polarised at θ = 58° from z and φ = 30° from x, and a field at θ = 51° from z and φ = 30° from x. There n is 2.570, the clamped permittivity is 19.7, and r is 6.96 pm/V, of which the electrons give +2.86 pm/V and the ions +4.10. The ions' largest part comes from the vibration at 201 cm⁻¹ (+4.19 pm/V, with its kinetic energy 87% on O)."]}, "run_times": {"this_property": ["r²SCAN DFPT Raman tensors and χ⁽²⁾ with their ground state (10 atoms, 5×5×5 k-mesh, 8×8×8 k-mesh for the density and further k-points of its own for the field's response): 6.0 min on 16 vCPUs (AMD EPYC).", "r²SCAN DFPT Γ-point phonons, permittivity and Born charges with their ground state (10 atoms, 7×7×7 k-mesh, further k-points of its own for the field's response): 53 s on 16 vCPUs (AMD EPYC).", "Together these used 1.8 vCPU-hours."]}}